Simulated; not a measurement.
{"formula": "CuRuTaO6", "space_group": "Pc", "property": "Bader charges", "method": {"name": "r²SCAN+U (U = 3 eV on Cu), with Bader's analysis of the density", "program": "our DFT code", "known_error": "In our tests on over 100 crystals, our DFT code's and VASP's mean charges of an element differed by 0.01 e in the median, and by about 0.3 e at most, in perchlorates, where our DFT code's match a calculation with all the electrons."}, "notes": ["Sites are numbered by element in the order of the structure's list, and are given only where an element's atoms differ by 0.05 e or more.", "A Bader charge is not an oxidation state: in a salt it's usually smaller, and in an alloy it also counts how the atoms share the space.", "Our own script averages the atoms' charges, and gives any maximum of the density on a bond between two like atoms of a non-metal or metalloid to those atoms.", "The values leave out spin–orbit coupling.", "The remaining notes are on the crystal's structure and ground state.", "The magnetic orders were compared without spin–orbit coupling, which is strong on Ru, and can change which is lowest.", "r²SCAN+U can choose the wrong magnetic order, or give one to a crystal that really has none.", "Where Cu is beyond divalent, the gap and the moments can be false: r²SCAN with a U gave both to LaCuO₃, whose films are paramagnetic metals (Wang et al., arXiv:2504.07369, 2025).", "With a U, an order of the d orbitals can distort a crystal far more than it really does."], "caution": "The crystal's structure or ground state is in some doubt; see the notes after the results.", "structure": {"cell": {"a": 4.686, "b": 4.687, "c": 10.085, "beta": 116.38}, "sites": [["Cu", "2a", 0, 0.2461, 0], ["Ru", "2a", 0.3272, 0.2331, 0.3325], ["Ta", "2a", 0.6671, 0.269, 0.6688], ["O", "2a", 0.0248, 0.0608, 0.8297], ["O", "2a", 0.3039, 0.4381, 0.4962], ["O", "2a", 0.3757, 0.0289, 0.1807], ["O", "2a", 0.6049, 0.4785, 0.818], ["O", "2a", 0.6789, 0.0586, 0.4977], ["O", "2a", 0.9696, 0.4315, 0.1681]], "relaxed_in": "r²SCAN+U (U = 3 eV on Cu)", "starting_structure": "a calculated one from the Alexandria database"}, "values": {"mean_charges_e": {"Cu": 1.33, "Ru": 2.19, "Ta": 3.03, "O": -1.09}, "charges_of_unlike_sites_e": {"O1": -1.11, "O2": -1.09, "O3": -1.07, "O4": -1.08, "O5": -1.07, "O6": -1.12}, "mean_basin_volumes_Å3": {"Cu": 8.8, "Ru": 9.8, "Ta": 9.1, "O": 11.9}}, "ground_state": {"method": "r²SCAN+U", "program": "our DFT code", "energy_above_hull_meV_per_atom": 33, "magnetic_order": "antiferromagnetic"}, "notes_on_the_results": {"notes": ["The remaining notes are on the crystal's structure and ground state.", "The crystal's relaxation began in space group P4_2nm with 18 atoms in the primitive cell, and didn't keep that symmetry.", "The crystal has moments on Ru, which has no U, and in our tests on such compounds the gap in r²SCAN+U was typically a third of HSE06's."]}, "run_times": {"this_property": ["Our DFT code, r²SCAN+U single point with Bader charges (36 atoms, 96 k-points, spin-polarised): 76 s on 16 vCPUs (AMD EPYC)."]}}